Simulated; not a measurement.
{"formula": "BaLaPuO6", "space_group": "P-31c", "property": "relaxed structure and formation energy", "method": {"name": "r²SCAN", "program": "dft", "known_error": "On compounds of Pa to Cm in our tests, with or without rVV10, it missed over 50 measured formation enthalpies by 0.07 to 0.08 eV per atom and 147 volumes by 2.2% on average."}, "notes": ["A learned potential took the relaxation's first steps, and DFT finished it. No distortion of lower symmetry was looked for, except any that an order of spins or orbitals brings, so the crystal may be unstable against one.", "The values with spin–orbit coupling rest on a further run, with no atom moved and the spins started along c. All the others leave it out. With Pa to Cm we haven't tested the coupling's effect on the formation energy against measurement, and it can differ much between functionals and between programs.", "The hull is built from a list of measured and predicted phases of these elements, in the same method. Most of those were relaxed by a learned potential and then loosely by DFT, which in a few left the potential's cell as it was.", "In our tests the cohesive energies of Th to Cm missed by up to 1 eV per atom.", "The density takes Pu's mass number as 244.", "The formation energy is relative to bcc Ba, double hcp La, distorted δ-Pu (not its usual form, antiferromagnetic in r²SCAN, unlike the real metal) and O₂ molecules.", "Our list of phases has no other structure of this formula, so none was compared.", "A partly filled 5f shell has several states in r²SCAN, and a calculation can end in one that is up to 0.1 eV per atom above the lowest, with another gap and another ranking of the magnetic orders.", "The moments on plutonium are the spins alone, without the orbital moment, which opposes the spin and is usually as large or larger. The real moments on plutonium, and their order, may be quite different, or they may vanish.", "Plutonium has no stable isotope, so this crystal is radioactive.", "With spin–orbit coupling a gap in r²SCAN is usually too narrow, so it needn't be nearer the real one than the gap without.", "r²SCAN can choose the wrong magnetic order, or give one to a crystal that really has none."], "caution": "Some of these results are doubtful; see the notes after them.", "values": {"formation_energy_eV_per_atom": -2.986, "energy_above_hull_meV_per_atom": 77, "cohesive_energy_eV_per_atom": 5.9, "band_gap_eV": 2.11, "gap_is_direct": false, "least_direct_gap_eV": 2.15, "density_g_per_cm3": 6.21, "volume_Å3_per_atom": 18.3, "magnetic_order": "ferromagnetic", "kind_of_order_is_decided_in_this_method": false, "net_moment_μB_per_formula_unit": 1.0, "formation_energy_with_spin_orbit_eV_per_atom": -3.059, "band_gap_with_spin_orbit_eV": 1.59, "dimensions_of_bonding": 3, "is_polar": false, "nearest_neighbours_Å": {"Pu–O": 2.0, "La–O": 2.42, "Ba–O": 2.73}, "neighbours": {"Ba": "6 O at 2.73 Å [BaO₆ octahedron, angles 87 to 93°]", "La": "6 O at 2.42 Å", "Pu": "6 O at 2.00 Å [PuO₆ octahedron, angles 83 to 94°]", "O": "1 Pu at 2.00 Å, 1 La at 2.42 Å and 1 Ba at 2.73 Å"}, "shortest_distances_of_other_pairs_Å": {"La–Pu": 3.52}, "lowest_mixture_of_other_formulas": [{"formula": "BaPuO4", "space_group": "Pbcm", "share_of_atoms": 0.667, "formation_energy_eV_per_atom": -3.025, "structure_is_by_analogy": true}, {"formula": "La2O2(O2)", "space_group": "C2/m", "share_of_atoms": 0.333, "formation_energy_eV_per_atom": -3.141, "structure_is_by_analogy": true}], "energy_above_that_mixture_meV_per_atom": 77}, "structure": {"cell": {"a": 6.09, "c": 10.259}, "sites": [["Ba", "2b", 0, 0, 0], ["La", "2c", "1/3", "2/3", 0.25], ["Pu", "2d", "2/3", "1/3", 0.25], ["O", "12i", 0.0493, 0.3975, 0.6447]], "relaxed_in": "r²SCAN", "before_relaxation": {"source": "a calculated one from the Alexandria database", "space_group": "P-31c", "cell": {"a": 6.104, "c": 10.579}, "sites": [["Ba", "2b", 0, 0, 0], ["La", "2c", "1/3", "2/3", 0.25], ["Pu", "2d", "2/3", "1/3", 0.25], ["O", "12i", 0.0471, 0.3965, 0.6467]]}}, "notes_on_the_results": {"notes": ["The lowest orders that were compared lie within 1 meV per magnetic atom of each other, so in this method the crystal would order only below about 10 K, if at all, unless other pairs of spins couple more strongly.", "Through its 6 O, Ba shares corners with 6 La and 6 Pu. Through its 6 O, La shares edges with 3 Pu, and corners with 6 Ba. Through its 6 O, Pu shares edges with 3 La, and corners with 6 Ba.", "The magnetic order is undecided, since the lowest states are too close to rank with confidence.", "The gap depends on the order: in r²SCAN and on the same k-points, another state, with opposed spins and no net moment, has a gap that is 0.06 eV wider.", "The band gap is indirect, from Γ to M. Both edges of the gap belong to the majority spin. The least direct gap within one spin lies at M. r²SCAN puts the filled 5f levels of plutonium too high and the empty ones too low, so the real gap may be much wider than r²SCAN's, as it was by 1.5 to 2 eV in our tests of three dioxides."]}, "run_times": {"relaxation_and_ground_state": ["The learned potential PET-OMat, first guess at the structure, which DFT may not use (18 atoms): 13 s on 4 vCPUs (AMD EPYC).", "r²SCAN single point, 5 runs (18 atoms): from 11 s (48 k-points, light settings) to 43 s (4×4×4 k-mesh, spin-polarised, light settings) on 4 vCPUs (Intel Xeon), summing to 2.8 min.", "r²SCAN single point, 12 runs (spin-polarised): from 9 s to 3.2 min (both of those: 36 atoms, 32 k-points, light settings) on 16 vCPUs, summing to 9.7 min.", "r²SCAN relaxation (18 atoms, 48 k-points, spin-polarised, 6 steps): 53 s on 16 vCPUs (Intel Xeon).", "r²SCAN single point with band energies, 3 runs (18 atoms, 144 k-points, spin-polarised): from 33 s (bands at 12 k-points) to 40 s (bands at 38 k-points) on 16 vCPUs (Intel Xeon), summing to 1.8 min.", "r²SCAN single point with band energies (18 atoms, 32 k-points, bands at 12 k-points, spin-polarised): 53 s on 4 vCPUs (Intel Xeon).", "r²SCAN+SOC single point with band energies, 2 runs (18 atoms, 32 k-points): 73 s (bands at 12 k-points) and 2.3 min (with a search for the band edges over many further k-points) on 16 vCPUs.", "Together these used 4.5 vCPU-hours."]}}